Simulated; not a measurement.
{"formula": "CsNa2BO3", "space_group": "Pmmn", "property": "Seebeck coefficient against doping and temperature", "of": {"carriers": "electrons"}, "method": {"name": "Boltzmann equation at a constant relaxation time, on r²SCAN's bands with spin–orbit coupling", "program": "The DFT code and BoltzTraP2 26.3.1", "known_error": "In our only tests with gaps over 1 eV in r²SCAN, on three oxides and TiCoSb, whose gaps reach 2.2 eV, it fell short of all 14 measured coefficients, typically by a third."}, "notes": ["BoltzTraP2 interpolated the bands from 171 k-points that symmetry leaves distinct, and misses further points near the edges by about 1 meV.", "Each mass is that of one parabolic band with as many electrons and the same conductivity or Seebeck coefficient.", "The values without an axis are for grains of all orientations side by side.", "While one sign of carrier conducts, the coefficient depends on how the relaxation time changes with energy, and not on its length. The second set of values has scattering in proportion to the density of states, which in doped crystals missed measurements by more, nearly always falling short, and sometimes had the wrong sign.", "The highest power factor is sought among the dopings of 10¹⁷ to 10²¹ per cm³ that give the coefficient the carriers' own sign, and leave the Fermi level within 0.5 eV of the gap.", "Doping only moves the Fermi level in the static crystal's bands, which is crude at 10²¹ per cm³. Phonon drag and polarons are left out, and whether the crystal can be so doped or so heated isn't calculated.", "The remaining notes are on the crystal's structure and ground state.", "The gap in r²SCAN is typically 20 to 30% too narrow, by our tests."], "caution": "Some of these results are doubtful; see the notes after them.", "values": {"net_doping_per_cm3": [1e+18, 1e+19, 1e+20, 1e+21], "seebeck_coefficient_microvolt_per_K": {"300 K": [-387, -198, -61, null], "600 K": [-477, -282, -112, null], "900 K": [-530, -334, -153, null]}, "seebeck_coefficient_with_scattering_by_density_of_states_microvolt_per_K": {"300 K": [-337, -156, -38, null], "600 K": [-428, -235, -76, null], "900 K": [-480, -284, -109, null]}, "seebeck_coefficient_by_axis_microvolt_per_K": {"a": {"300 K": [-386, -197, -60, null], "600 K": [-476, -281, -112, null], "900 K": [-530, -333, -152, null]}, "b": {"300 K": [-387, -198, -61, null], "600 K": [-478, -282, -113, null], "900 K": [-531, -334, -152, null]}, "c": {"300 K": [-387, -198, -61, null], "600 K": [-477, -282, -113, null], "900 K": [-531, -335, -154, null]}}, "conductivity_over_relaxation_time_1e18_per_ohm_m_s": {"300 K": [0.065, 0.65, 6.2, null], "600 K": [0.063, 0.63, 6.1, null], "900 K": [0.061, 0.61, 5.9, null]}, "conductivity_over_relaxation_time_by_axis_1e18_per_ohm_m_s": {"a": {"300 K": [0.051, 0.51, 4.8, null], "600 K": [0.05, 0.49, 4.7, null], "900 K": [0.048, 0.48, 4.6, null]}, "b": {"300 K": [0.087, 0.86, 8.3, null], "600 K": [0.085, 0.84, 8.1, null], "900 K": [0.082, 0.82, 7.9, null]}, "c": {"300 K": [0.057, 0.57, 5.4, null], "600 K": [0.056, 0.55, 5.3, null], "900 K": [0.054, 0.54, 5.2, null]}}, "fermi_level_above_the_conduction_band_bottom_eV": {"300 K": [-0.05, 0.02, 0.17, null], "600 K": [-0.16, -0.03, 0.16, null], "900 K": [-0.29, -0.1, 0.13, null]}, "conductivity_mass_in_electron_masses": {"300 K": [0.43, 0.44, 0.46, null], "600 K": [0.45, 0.45, 0.47, null], "900 K": [0.46, 0.46, 0.48, null]}, "seebeck_mass_in_electron_masses": {"300 K": [0.44, 0.44, 0.44, null], "600 K": [0.44, 0.44, 0.45, null], "900 K": [0.44, 0.44, 0.45, null]}, "highest_power_factor_over_relaxation_time_1e10_W_per_m_K2_s": {"300 K": 2.8, "600 K": 7.8, "900 K": 14}, "doping_at_that_power_factor_per_cm3": {"300 K": 3e+19, "600 K": 7e+19, "900 K": 1e+20}, "seebeck_coefficient_at_that_power_factor_microvolt_per_K": {"300 K": -130, "600 K": -136, "900 K": -137}, "gap_of_these_bands_eV": 4.26}, "structure": {"origin_choice": 2, "cell": {"a": 5.791, "b": 6.227, "c": 5.576}, "sites": [["Cs", "2a", 0.25, 0.25, 0.13], ["Na", "4e", 0.25, 0.5184, 0.6398], ["B", "2b", 0.25, 0.75, 0.2194], ["O", "2b", 0.25, 0.75, 0.9719], ["O", "4f", 0.544, 0.25, 0.6497]], "relaxed_in": "r²SCAN", "starting_structure": "a measured one from the Crystallography Open Database"}, "ground_state": {"method": "r²SCAN", "program": "dft", "energy_above_hull_meV_per_atom": 0, "magnetic_order": "none"}, "notes_on_the_results": {"notes": ["The bands have a gap of 4.26 eV, against a gap of 4.26 eV without spin–orbit coupling.", "Within 0.3 eV of their bottom, the conduction bands have minima at Γ (one valley).", "A null Seebeck coefficient at one doping is where the Fermi level would lie over 0.5 eV beyond the gap, which wasn't calculated."]}, "run_times": {"this_property": ["r²SCAN+SOC single point with band energies, 3 runs (14 atoms, 54 k-points): from 9 s (bands at 31 k-points) to 27 s (bands at 131 k-points) on 16 vCPUs (AMD EPYC), summing to 46 s.", "BoltzTraP2, band interpolation and Boltzmann transport (14 atoms, 8 bands, 171 irreducible k-points): 5 s on 4 vCPUs (AMD EPYC).", "BoltzTraP2, band interpolation and search for valleys (14 atoms, 8 bands, 171 irreducible k-points): 3 s on 4 vCPUs (AMD EPYC).", "Together these used 13 vCPU-minutes."]}}